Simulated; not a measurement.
{"formula": "HfPt4Zn2Ga", "space_group": "P4/mmm", "property": "orbital make-up of the electronic states", "method": {"name": "r²SCAN, with Löwdin's projections of the states", "program": "our DFT code", "known_error": "In our tests on 61 crystals, our DFT code and VASP agreed within 0.05 eV on a centre and 1 point on a share nine times in ten, but another choice of orbitals often changes a share by 10 to 60% of itself, and typically moves a centre by 0.1 eV, or by 0.3 for an early metal's d and 0.7 for a metal's p."}, "notes": ["Our DFT code projects the states on free atoms' orbitals, made orthogonal by Löwdin's method, and our own script averages over energy, so counts and shares are approximate.", "A shell's centre is the mean energy of the middle 80% of its filled states, over all its element's atoms, and its marks are the means around their 10% and 90% points. Its count includes its share of the bonds, so a formally empty shell has one too.", "In our tests against measurement (in arXiv:1505.05245 and arXiv:2007.11150), r²SCAN put the d states of Zn and Cd 1.6 to 3.2 eV too high.", "Energies are from the Fermi level, and states are counted down to −12 eV, or −17 for Hf 5d, Zn 3d, Ga 4s and Ga 4p. A shell may have gaps between its marks, so its centre is a mean and needn't be a level. Weight in a distant band can pull a mark far out, and the centre too.", "Densities of states are of both spins, and are converged to about 5%, except beside narrow peaks and in dips. Those at the Fermi level are averaged over about 0.1 eV, so beside a steep edge they take in its tail.", "The rest of the states lies in shells that aren't named, such as most elements' outer s, or in no orbital, as between the atoms. Most metals' empty p shells aren't projected on, so their neighbours' counts and shares take in part of that weight.", "These states are calculated without spin–orbit coupling, which would split Hf 5d and Pt 5d."], "caution": "The crystal's structure or ground state is in some doubt; see the notes after the results.", "structure": {"cell": {"a": 4.637, "c": 5.729}, "sites": [["Hf", "1a", 0, 0, 0], ["Pt", "4i", 0, 0.5, 0.2595], ["Zn", "1b", 0, 0, 0.5], ["Zn", "1c", 0.5, 0.5, 0], ["Ga", "1d", 0.5, 0.5, 0.5]], "relaxed_in": "r²SCAN", "starting_structure": "a calculated one from the Open Quantum Materials Database"}, "values": {"filled_shells": {"Hf 5d": {"electrons_per_atom": 3.1, "centre_eV": -3.84, "lower_mark_eV": -7.0, "upper_mark_eV": -0.7}, "Pt 5d": {"electrons_per_atom": 9.1, "centre_eV": -3.93, "lower_mark_eV": -6.1, "upper_mark_eV": -2.1}, "Zn 3d": {"electrons_per_atom": 10.0, "centre_eV": -7.77, "lower_mark_eV": -8.1, "upper_mark_eV": -6.7}, "Ga 4s": {"electrons_per_atom": 1.2, "centre_eV": -7.93, "lower_mark_eV": -10.2, "upper_mark_eV": -2.6}, "Ga 4p": {"electrons_per_atom": 2.6, "centre_eV": -4.77, "lower_mark_eV": -8.1, "upper_mark_eV": -1.0}}, "states_at_the_fermi_level_per_eV_per_atom": 0.25, "mean_states_per_eV_per_atom_in_ranges_from_the_fermi_level": {"−1.5 to 0 eV": 0.34, "−0.3 to 0 eV": 0.27, "0 to 0.3 eV": 0.26, "0 to 1.5 eV": 0.36}, "shares_at_the_fermi_level_percent": {"Pt 5d": 32, "Hf 5d": 22, "Ga 4p": 12, "Ga 4s": 3, "the rest": 32}, "states_at_the_fermi_level_per_eV_per_atom_of_its_element": {"Hf 5d": 0.43, "Pt 5d": 0.16, "Zn 3d": 0.005, "Ga 4s": 0.053, "Ga 4p": 0.23}}, "ground_state": {"method": "r²SCAN", "program": "our DFT code", "energy_above_hull_meV_per_atom": 90, "magnetic_order": "none"}, "notes_on_the_results": {"notes": ["Within 1.5 eV of the Fermi level the density of states, per eV and atom and averaged over about 0.1 eV, is highest (0.56) at +0.95 eV. Within 1.5 eV of the Fermi level it is lowest (0.25) at the Fermi level.", "The remaining notes are on the crystal's structure and ground state.", "Started from a learned potential's guess instead, DFT relaxes the crystal into another form, with space group P4/mmm and 15.20 Å³ per atom, which is 8 meV per atom lower, and which the energy above the hull doesn't count."]}, "run_times": {"this_property": ["Our DFT code, r²SCAN single point with density of states (8 atoms, 384 k-points, 2,352-point k-mesh for the density of states): 15 s on 16 vCPUs (AMD EPYC)."]}}